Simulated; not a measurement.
{"formula": "LaMg2H7", "space_group": "P4_12_12", "property": "elastic stiffness", "method": {"name": "r²SCAN, from the stresses under strains of about 1% with the atoms relaxed, at 0 K", "program": "dft", "known_error": "In our tests of r²SCAN on semiconductors and insulators without moments, the bulk modulus was typically 6% from the measured one (167 crystals), and the shear modulus 4%, mostly too high (57)."}, "notes": ["The constants are the independent ones, in Voigt's notation, with x along a and y in the plane of a and b.", "The first three moduli are a polycrystal's, as Hill's means of Reuss's and Voigt's bounds, and they give the sound speeds and the Debye temperature. The hydrostatic bulk modulus is a single crystal's, in the limit of zero pressure. The minimum conductivity is Cahill's estimate of what vibrations alone would carry in the same solid fully disordered, at high temperature, and isn't the crystal's.", "An elastically stable crystal can still have unstable vibrations.", "The remaining notes are on the crystal's structure and ground state.", "The gap in r²SCAN is typically 20 to 30% too narrow, by our tests."], "values": {"bulk_modulus_GPa": 67.4, "shear_modulus_GPa": 47.9, "young_modulus_GPa": 116, "poisson_ratio": 0.21, "elastically_stable": true, "elastic_constants_GPa": {"C11": 129, "C12": 44.3, "C13": 35.1, "C33": 121, "C44": 44.6, "C66": 65.5}, "density_g_per_cm3": 3.38, "hydrostatic_bulk_modulus_GPa": 67.3, "bulk_modulus_bounds_GPa": [67.3, 67.5], "shear_modulus_bounds_GPa": [47.3, 48.5], "universal_anisotropy_index": 0.14, "bulk_over_shear_modulus": 1.41, "young_moduli_along_x_y_z_GPa": [109, 109, 107], "linear_compressibilities_along_x_y_z_per_TPa": [4.65, 4.65, 5.56], "longitudinal_sound_speed_km_per_s": 6.24, "transverse_sound_speed_km_per_s": 3.77, "mean_sound_speed_km_per_s": 4.17, "debye_temperature_K": 584, "minimum_lattice_thermal_conductivity_W_per_m_K": 1.7}, "measured": ["Measured: density 3.349 g/cm³."], "structure": {"cell": {"a": 6.334, "c": 9.542}, "sites": [["La", "4a", 0.2285, 0.2285, 0], ["Mg", "8b", 0.023, 0.7375, 0.8993], ["H", "4a", 0.7404, 0.7404, 0], ["H", "8b", 0.0337, 0.9684, 0.3793], ["H", "8b", 0.0635, 0.434, 0.8229], ["H", "8b", 0.1655, 0.699, 0.5059]], "relaxed_in": "r²SCAN", "starting_structure": "a calculated one from the Materials Project"}, "ground_state": {"method": "r²SCAN", "program": "dft", "energy_above_hull_meV_per_atom": 0, "magnetic_order": "none"}, "run_times": {"this_property": ["r²SCAN relaxation in a fixed cell for the elastic constants, 5 runs (40 atoms, 75 k-points): from 19 s (2 steps) to 1.7 min (4 steps) on 4 vCPUs (AMD EPYC), summing to 6.3 min."]}}